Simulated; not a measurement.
{"formula": "RbOH·H2O", "space_group": "Cmc2_1", "property": "band gap", "method": {"name": "HSE06, without phonons or spin–orbit coupling, but for the values that name the coupling", "program": "dft"}, "notes": ["HSE06's band edges were sought on its k-mesh, at points where the ground state's bands lie at or near their edges, and where its own levels pointed to a narrower gap. So a place that symmetry doesn't fix is usually taken from those bands, and is only rough.", "Coordinates of k are in the reciprocal axes of the conventional cell."], "structure": {"cell": {"a": 4.225, "b": 10.909, "c": 5.973}, "sites": [["Rb", "4a", 0, 0.1526, 0], ["O", "4a", 0, 0.1592, 0.4905], ["O", "4a", 0, 0.4666, 0.1015], ["H", "4a", 0, 0.4892, 0.2582], ["H", "8b", 0.1914, 0.1088, 0.5355]], "relaxed_in": "r²SCAN", "starting_structure": "a calculated one from the Materials Project"}, "values": {"band_gap_eV": 6.14, "gap_type": "indirect", "valence_top_at": "near k = (0.31, 1, 0.04)", "conduction_bottom_at": "Γ", "least_direct_gap_eV": 6.2, "least_direct_gap_at": "Γ", "band_gap_with_spin_orbit_eV": 6.13}, "ground_state": {"method": "r²SCAN", "program": "dft", "energy_above_hull_meV_per_atom": 0, "band_gap_eV": 5.06, "magnetic_order": "none"}, "notes_on_the_results": {"notes": ["The gap with spin–orbit coupling is HSE06's, less the 0.01 eV that the coupling takes from the gap in r²SCAN on this structure."], "on_the_method": {"known_error": "In our tests on 19 crystals other than halides to which it gave over 6 eV, HSE06 missed the measured gap, mostly an edge of absorption, by 0.65 eV on average, and was usually too narrow."}}, "run_times": {"this_property": ["HSE06 single point with band energies (12 atoms, 48 k-points, bands at 1 k-point): 15 s on 16 vCPUs (AMD EPYC).", "r²SCAN+SOC single point with band energies (12 atoms, 80 k-points, with a search for the band edges over many further k-points): 14 s on 16 vCPUs (AMD EPYC).", "Together these used 7.7 vCPU-minutes.", "Of these, the runs added for a study of the band edges with spin–orbit coupling (methods run: r²SCAN+SOC) used 3.7 vCPU-minutes.", "A calculation may also rest on runs that weren't added for it."]}}